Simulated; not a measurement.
{"formula": "In2NpI4Br2", "space_group": "C2/m", "property": "relaxed structure and formation energy", "method": {"name": "r²SCAN+rVV10", "program": "dft", "known_error": "On compounds of Pa to Cm in our tests, with or without rVV10, it missed over 50 measured formation enthalpies by 0.07 to 0.08 eV per atom and 147 volumes by 2.2% on average."}, "notes": ["A learned potential took the relaxation's first steps, and DFT finished it. No distortion of lower symmetry was looked for, except any that an order of spins or orbitals brings, so the crystal may be unstable against one.", "The values with spin–orbit coupling rest on a further run, with no atom moved and the spins started along c. All the others leave it out. With Pa to Cm we haven't tested the coupling's effect on the formation energy against measurement, and it can differ much between functionals and between programs.", "The hull is built from a list of measured and predicted phases of these elements, in the same method. Most of those were relaxed by a learned potential and then loosely by DFT, which in a few left the potential's cell as it was.", "In our tests the cohesive energies of Th to Cm missed by up to 1 eV per atom.", "Our list of phases has no other structure of this formula, so none was compared.", "A partly filled 5f shell has several states in r²SCAN, and a calculation can end in one that is up to 0.1 eV per atom above the lowest, with another gap and another ranking of the magnetic orders.", "The moments on neptunium are the spins alone, without the orbital moment, which opposes the spin and is usually as large or larger. The real moments on neptunium, and their order, may be quite different, or they may vanish.", "Neptunium has no stable isotope, so this crystal is radioactive.", "r²SCAN+rVV10 can choose the wrong magnetic order, or give one to a crystal that really has none."], "caution": "Some of these results are doubtful; see the notes after them.", "values": {"formation_energy_eV_per_atom": -0.974, "energy_above_hull_meV_per_atom": 126, "cohesive_energy_eV_per_atom": 3.08, "band_gap_eV": 1.04, "gap_is_direct": true, "least_direct_gap_eV": 1.04, "density_g_per_cm3": 5.27, "volume_Å3_per_atom": 39.7, "magnetic_order": "ferromagnetic", "kind_of_order_is_decided_in_this_method": false, "net_moment_μB_per_formula_unit": 3.0, "formation_energy_with_spin_orbit_eV_per_atom": -0.961, "band_gap_with_spin_orbit_eV": 1.04, "dimensions_of_bonding": 3, "is_polar": false, "nearest_neighbours_Å": {"Np–Br": 2.72, "Np–I": 3.0, "In–Br": 3.34}, "neighbours": {"In": "1 Br at 3.34 Å and 4 I (2 at 3.41 and 2 at 3.50 Å)", "Np": "2 Br at 2.72 Å (180° apart) and 4 I at 3.00 Å [NpBr₂I₄ octahedron]", "I": "1 Np at 3.00 Å and 2 In at 3.41 and 3.50 Å", "Br": "1 Np at 2.72 Å and 1 In at 3.34 Å"}, "lowest_mixture_of_other_formulas": [{"formula": "In2I3", "space_group": "P2_12_12_1", "share_of_atoms": 0.556, "formation_energy_eV_per_atom": -0.566, "structure_is_by_analogy": true}, {"formula": "NpBr3", "space_group": "P6_3/m", "share_of_atoms": 0.296, "formation_energy_eV_per_atom": -1.952, "structure_is_from": "the Materials Project"}, {"formula": "NpI3", "space_group": "P6_3/m", "share_of_atoms": 0.148, "formation_energy_eV_per_atom": -1.396, "structure_is_by_analogy": true}], "energy_above_that_mixture_meV_per_atom": 126}, "structure": {"cell": {"a": 13.268, "b": 8.166, "c": 6.729, "beta": 101.42}, "sites": [["In", "4i", 0.3063, 0, 0.7828], ["Np", "2a", 0, 0, 0], ["I", "8j", 0.1041, 0.256, 0.7917], ["Br", "4i", 0.1635, 0, 0.3154]], "relaxed_in": "r²SCAN+rVV10", "before_relaxation": {"source": "a calculated one from the Alexandria database", "space_group": "C2/m", "cell": {"a": 14.17, "b": 8.408, "c": 7.468, "beta": 111.49}, "sites": [["In", "4i", 0.2663, 0, 0.7918], ["Np", "2a", 0, 0, 0], ["I", "8j", 0.0865, 0.2497, 0.8118], ["Br", "4i", 0.1797, 0, 0.3124]]}}, "notes_on_the_results": {"notes": ["A run with spin–orbit coupling can settle in several states, so it was started both afresh and from the saved density of a run without the coupling. The start from the density gives the values with the coupling, since it ended 775 meV per Np atom below the fresh start, which had a gap of 0.58 eV. These starts can't rule out a still lower state. Each run that read the density was on the DFT code, and its time includes a repeat of the run that saved it.", "Another state ties with parallel spins, which are shown by convention.", "The lowest orders that were compared lie within 1 meV per magnetic atom of each other, so in this method the crystal would order only below about 10 K, if at all, unless other pairs of spins couple more strongly.", "The crystal's relaxation moved far from the starting structure.", "Through its 4 I and 1 Br, In shares edges with 2 In and 1 Np, and corners with 3 Np. Through its 4 I and 2 Br, Np shares edges with 2 In, and corners with 6 In.", "The formation energy is relative to fcc In, α-Np, solid I₂ and solid Br₂.", "The magnetic order is undecided, since the lowest states are too close to rank with confidence.", "The gap depends on the order: in r²SCAN+rVV10 and on the same k-points, another state, with opposed spins and no net moment, has a gap that is 0.07 eV wider.", "The band gap is direct, at the zone-boundary point k = (0.5, 0.5, −0.5). Both edges of the gap belong to the majority spin. The conduction bands are as low at the zone-boundary point k = (1, 0, −0.5), to within 0.01 eV. r²SCAN puts the filled 5f levels of neptunium too high and the empty ones too low, so the real gap may be much wider than r²SCAN's, as it was by 1.5 to 2 eV in our tests of three dioxides. Here k is in the reciprocal axes of the conventional cell."]}, "run_times": {"relaxation_and_ground_state": ["The learned potential PET-OMat, first guess at the structure, which DFT may not use (9 atoms): 15 s on 4 vCPUs (Intel Xeon).", "r²SCAN+rVV10 single point, 5 runs (9 atoms, spin-polarised): from 83 s (32 k-points, light settings) to 3.7 min (48 k-points, light settings) on 4 vCPUs (Intel Xeon), summing to 12 min.", "r²SCAN+rVV10 single point, 9 runs (spin-polarised, light settings): from 48 s (18 atoms, 15 k-points) to 3.8 min (18 atoms, 24 k-points) on 16 vCPUs, summing to 14 min.", "r²SCAN+rVV10 relaxation, 5 runs (spin-polarised): from 62 s (9 atoms, 30 k-points, 3 steps) to 4.0 min (9 atoms, 24 k-points, 15 steps) on 16 vCPUs, summing to 13 min.", "r²SCAN+rVV10 single point with band energies, 3 runs (9 atoms, spin-polarised): from 57 s (24 k-points, bands at 14 k-points) to 1.9 min (120 k-points, bands at 64 k-points) on 16 vCPUs (Intel Xeon), summing to 4.7 min.", "r²SCAN+rVV10+SOC single point with band energies, 2 runs (9 atoms, 24 k-points): 7.3 min (bands at 14 k-points) and 11 min (with a search for the band edges over many further k-points) on 16 vCPUs (AMD EPYC).", "r²SCAN+rVV10+SOC single point with band energies (9 atoms, 24 k-points, bands at 14 k-points): 7.0 min on 4 vCPUs (Intel Xeon).", "Together these used 14 vCPU-hours."]}}